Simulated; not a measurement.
{"material": "Fm-3m HfC(100) on Fm-3m LaTe(100)", "family": "joints between two conductors", "design": {"substrate": "LaTe", "film": "HfC", "fit": 1}, "method": "One abrupt interface between two stoichiometric slabs in vacuum, at 0 K, with the film strained to the substrate. Indices are on the axes of each space group's standard setting. Each crystal was relaxed beforehand in r²SCAN+rVV10 in VASP. The learned potential PET-MAD ranked its faces and endings, and with D3 chose the arrangement, and but for magnetic metals and some other magnets set the film's thinning and inner displacements and each slab's far face, which DFT holds as they are. r²SCAN+rVV10 in our DFT code (PAW, 480 eV, dipole correction) relaxed up to 6 Å on each side of the interface, and the same atoms of each slab alone, for up to three pairs of endings. The values are those of the pair with the highest work of separation less the cost of its two cuts, which is the potential's less what the bare slabs gain in DFT.", "check_against_measurements": {"summary": "The works were compared with published values for 30 pairs. The 6 pairs of solid elements, whose values rest on estimated surface energies, were 0.27 J/m² off (root mean square), but the 24 of a metal on a carbide, nitride or boride, mostly measured as liquid drops and then raised by 28% (the median by which the solid metals' calculated surface energies exceed their liquids' measured surface tensions), were 1.3 J/m² too high on average, and their differences hardly beat predicting none (1.15 against 1.26 J/m²). The work functions of 41 faces, nearly all of elements, were 0.31 eV off, and 0.11 eV too low on average. Works between other compounds, and the distance, are unchecked. About a fifth of the library was added after this comparison: most of its magnets, ordered alloys and semimetals, every crystal of over 24 atoms, and those with Pr, Nd or a noble gas.", "properties": {"work of separation": {"bar": "missed, with an error in a change of 1.18 J/m², against a bar of 0.45 and 1.44 for predicting no change", "least_change_taken_as_resolved": "1.45 J/m²"}, "contact potential": {"bar": "missed, with an error in a change of 0.41 eV, against a bar of 0.30 and 0.82 for predicting no change", "least_change_taken_as_resolved": "0.45 eV"}}}, "warnings": ["Nothing tests how far the two crystals would react in time, or whether this interface could be grown. Other faces, endings or oxygen contents can give very different values."], "substrate": {"formula": "LaTe", "space_group": "Fm-3m", "lattice_lengths_A": [6.466, 6.466, 6.466], "face": "(100)", "cells_in_the_ending": 1, "outer_planes_before_relaxing": "LaTe, LaTe at 3.2 Å", "on_the_relaxed_bare_face": "each element's outermost atom lies at a depth of 0.0 Å for Te and 0.5 Å for La", "bare_work_function_eV": 2.85}, "film": {"formula": "HfC", "space_group": "Fm-3m", "lattice_lengths_A": [4.632, 4.632, 4.632], "face": "(100)", "cells_in_the_ending": 1, "outer_planes_before_relaxing": "HfC, HfC at 2.3 Å", "on_the_relaxed_bare_face": "each element's outermost atom lies at a depth of 0.0 Å for C and 0.1 Å for Hf", "note": "The lattice lengths are the unstrained crystal's, and the bare levels the strained film's.", "bare_work_function_eV": 4.21}, "fit": "2 cells of HfC(100) on 1 of LaTe(100), with [010] along [011], in 20.9 Å² and 28 atoms; the film is strained by −1.3% and −1.3% in the plane and +0.6% along its normal", "values": {"work_of_separation_J_per_m2": 1.23, "shortest_distance_across_A": 2.65, "contact_potential_eV": 1.36}, "standard_errors": {}, "definitions": {"work_of_separation_J_per_m2": "The energy to part the interface into two relaxed slabs, with the film still strained.", "shortest_distance_across_A": "The shortest distance between an atom of the substrate and one of the film.", "contact_potential_eV": "The film's work function less the substrate's, on the bare faces that join."}, "search": ["the learned potential PET-MAD, with D3's dispersion, relaxed 32 placings, and has a work of separation of 1.33 J/m² for this one", "LaTe ends, before relaxing and in one cell of its face, in LaTe, LaTe at 3.2 Å", "HfC ends, before relaxing and in one cell of its face, in HfC, HfC at 2.3 Å"], "other_endings": [], "bonding": "shortest distance across 2.65 Å (C–La, the film's atom first); contacts within 1.17 times their covalent radii and 0.7 Å of both atoms' shortest: C–La 4.8 per nm² at 2.65 Å", "structure": {"cell_A": [[4.572, 0.0, 0.0], [0.0, 4.572, 0.0], [0.0, 0.0, 35.84]], "symbols": "La Te La Te La Te La Te Hf C Hf C Hf C Hf C Hf C Hf C Hf C Hf C Hf C Hf C", "substrate_atoms": 8, "positions_from_the_learned_potential_A": [[2.3, 2.28, 7.04], [0.02, 4.56, 6.63], [0.01, 4.57, 9.96], [2.29, 2.28, 10.11], [2.31, 2.29, 13.21], [0.02, 0.0, 13.39], [0.02, 4.57, 17.05], [2.31, 2.28, 16.39], [4.57, 2.27, 29.13], [4.57, 4.56, 29.21], [4.57, 4.56, 26.86], [4.56, 2.27, 26.92], [4.57, 2.27, 24.57], [4.57, 4.56, 24.57], [4.57, 4.56, 22.33], [4.56, 2.27, 22.22], [4.56, 2.27, 20.03], [4.56, 4.56, 19.6], [2.28, 4.56, 29.13], [2.28, 2.27, 29.21], [2.28, 2.27, 26.86], [2.28, 4.56, 26.92], [2.28, 4.56, 24.57], [2.28, 2.27, 24.57], [2.28, 2.27, 22.29], [2.28, 4.56, 22.22], [2.28, 4.56, 20.02], [2.28, 2.27, 19.97]], "relaxed_positions_A": [[2.3, 2.28, 7.04], [0.02, 4.56, 6.63], [0.01, 4.57, 9.96], [2.29, 2.28, 10.11], [2.29, 2.28, 13.27], [0.01, -0.01, 13.37], [0.0, 4.56, 16.87], [2.29, 2.28, 16.49], [4.57, 2.27, 29.0], [4.57, 4.56, 29.08], [4.57, 4.56, 26.73], [4.57, 2.27, 26.79], [4.57, 2.27, 24.44], [4.57, 4.56, 24.44], [4.57, 4.56, 22.18], [4.57, 2.27, 22.08], [4.57, 2.27, 19.87], [4.57, 4.56, 19.52], [2.28, 4.56, 29.0], [2.28, 2.27, 29.08], [2.28, 2.27, 26.73], [2.28, 4.56, 26.79], [2.28, 4.56, 24.44], [2.28, 2.27, 24.44], [2.28, 2.27, 22.13], [2.28, 4.56, 22.08], [2.28, 4.56, 19.87], [2.28, 2.27, 19.87]], "largest_force_eV_per_A": 0.033}, "run_times": ["structure search with the learned potential PET-MAD and D3 (28 atoms): 87 s on 16 vCPUs (AMD EPYC).", "r²SCAN+rVV10 relaxation of a slab in our DFT code, 3 runs (8 to 28 atoms): 26 to 93 s each on 16 vCPUs (AMD EPYC).", "r²SCAN+rVV10 single point of a slab in our DFT code, 3 runs (8 to 28 atoms): 16 to 80 s each on 16 vCPUs (AMD EPYC, Intel Xeon)."]}